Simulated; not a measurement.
{"formula": "Yb2AmTaO6", "space_group": "P2_1/c", "property": "magnetic ground state among collinear orders", "method": {"name": "r²SCAN", "program": "dft", "known_error": "On compounds of Ce, Yb and the actinides in our tests, it told rightly whether a magnet has a net moment or is an antiferromagnet in 29 of 41, and gave moments to 30 of 43 that have no magnetic order."}, "notes": ["The moments are spins alone, and a site's is that within a sphere whose radius is about 0.4 of its atom's shortest bond.", "The values with spin–orbit coupling rest on a further run, with no atom moved and the spins started along c. All the others leave it out.", "The polarisation is averaged over about 0.1 eV.", "Nearly all the compounds of Am from which the hull is built are copies of like elements' compounds, so a missing competing phase is likelier than usual.", "r²SCAN binds trivalent Yb too weakly, by about 0.6 eV for each Yb atom beyond its usual error, and divalent YbCl₂ by 0.4, in our tests against measurement. It also puts Yb's filled 4f levels too high, which narrows the gap of a compound of divalent Yb or closes it.", "A partly filled 5f shell has several states in r²SCAN, and a calculation can end in one that is up to 0.1 eV per atom above the lowest, with another gap and another ranking of the magnetic orders. In our tests against measurement, r²SCAN bound trivalent americium too weakly, by about 0.8 eV for each Am atom, and tetravalent by 0.4. So it can make americium divalent where it really isn't.", "The moments on americium are the spins alone, without the orbital moment. In trivalent americium, the usual kind, the orbital moment cancels the spin, so americium may really have no moment.", "r²SCAN can give a metal moments that are too large, or that the real one lacks, and can choose the wrong order."], "caution": "Some of these results are doubtful; see the notes after them.", "values": {"magnetic_order": "ferromagnetic", "kind_of_order_is_decided_in_this_method": true, "net_moment_μB_per_formula_unit": 6.0, "magnetisation_T": 0.51, "site_moments_μB": {"Yb": -0.3, "Am": 5.73, "Ta": 0.04}, "spin_polarisation_at_fermi_level_percent": 100, "whole_band_gap_of_the_insulating_spin_eV": 1.83, "with_spin_orbit": {"sizes_of_spin_moments_μB": {"Yb": 0.21, "Am": 5.53}, "net_spin_moment_μB_per_formula_unit": 6.02}, "without_it_on_the_same_k_points": {"sizes_of_spin_moments_μB": {"Yb": 0.3, "Am": 5.73}, "net_spin_moment_μB_per_formula_unit": 6.0}, "list_of_orders": [{"order": "parallel spins", "energy_meV_per_magnetic_atom": 0}, {"order": "spins opposed in all of the Am–Am pairs at 5.60 Å, none at 5.76 Å, none of the Yb–Yb pairs at 3.84 Å and all of the Am–Yb pairs at 3.29 Å", "energy_meV_per_magnetic_atom": 9.8}, {"order": "spins opposed in all of the Am–Am pairs at 5.60 Å, half at 5.76 Å, none of the Yb–Yb pairs at 3.84 Å and all of the Am–Yb pairs at 3.29 Å", "energy_meV_per_magnetic_atom": 11.4}]}, "structure": {"cell": {"a": 5.597, "b": 5.971, "c": 10.015, "beta": 124.95}, "sites": [["Yb", "4e", 0.2424, 0.0491, 0.7311], ["Am", "2a", 0, 0, 0], ["Ta", "2d", 0.5, 0, 0.5], ["O", "4e", 0.1482, 0.0877, 0.2791], ["O", "4e", 0.2409, 0.6636, 0.0416], ["O", "4e", 0.437, 0.2255, 0.0951]], "relaxed_in": "r²SCAN", "starting_structure": "a guess, made by putting other elements into another crystal's structure, with its cell estimated from like compounds, by learned potentials and a fit to DFT's volumes"}, "ground_state": {"method": "r²SCAN", "program": "dft", "energy_above_hull_meV_per_atom": 90}, "notes_on_the_results": {"notes": ["By their coarse meshes of k-points, the list's energies can be several meV off.", "Another structure of this formula, one built by analogy with a form of Ca₂NdTaO₆, in space group Pc, lies 71 meV per atom below the crystal.", "The opposed moments on Yb are too small to count in the order's name, and over 0.5 μB they would make it ferrimagnetic.", "This is the lowest state found from 22 collinear starts. The list's distances and energies, per Am, are from rougher runs with fewer k-points, on the structure relaxed from parallel spins. With the full k-points, and relaxed only where that promised a gain, the best other state lies 9.6 meV per Am higher. The list leaves out further states, from +15.6 up.", "It is a half-metal, with its gap in the minority spin. r²SCAN puts the filled 5f levels of americium too high and the empty ones too low, which can close a gap, and then makes its magnetic order and spin polarisation unreliable.", "With an open 4f shell on Yb, the crystal may really have a gap: in our tests r²SCAN left none in NaYbS₂, to which HSE06 gave 2.2 eV.", "Spin–orbit coupling takes the ground state's density of states at the Fermi level from 0.86 to 1.18 per eV per atom. So large a change may come from a sharp peak, and is then unreliable."]}}